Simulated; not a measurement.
{"formula": "Na2ZnO2", "space_group": "P2_1/c", "property": "phonon spectrum", "method": {"name": "harmonic phonons by finite displacements in r²SCAN", "program": "The DFT code for the forces and phonopy 4.13 for the interpolation, with our own scripts for the force constants and sums", "known_error": "In our tests of r²SCAN on insulators without moments, the highest optical frequency at Γ, without any longitudinal shift, was typically 1.3% from the measured one (91 crystals) and the entropy at 298 K 1.2% (62), with nine in ten within about 6 and 4%, but one soft polar mode was 30% too low."}, "notes": ["The force constants are from frozen waves at 8 distinct wavevectors, on a superlattice that is at least 11 Å across.", "The LO–TO splitting is from Born charges and ε∞ found by perturbation theory with r²SCAN.", "The sums over the modes are given whether or not the crystal survives to each temperature, and leave out anharmonicity and thermal expansion.", "An instability between the calculated wavevectors could be missed, as could a weak one to a uniform strain.", "The Debye temperature is that of a Debye spectrum with the same mean frequency, and can lie far from the usual one, which rests on the sound waves.", "The dispersion's lines are in the reciprocal axes of the conventional cell, and run from Γ up to the wave that doubles the primitive cell. A point with * is interpolated, which is least sure for the lowest branches, and can make a real mode imaginary. At ζ = 0 the longitudinal modes have their shift for that direction.", "Wavevectors q are in the reciprocal axes of the conventional cell.", "The remaining notes are on the crystal's structure and ground state.", "The gap of an oxide of Zn, Cd, In or tetravalent Sn in r²SCAN is often half the real one."], "caution": "The crystal's structure or ground state is in some doubt; see the notes after the results.", "values": {"has_imaginary_modes": false, "highest_frequency_cm-1": 607, "optical_frequencies_at_gamma_cm-1": [93, 105, 106, 106, 108, 118, 120, 133, 141, 142, 143, 154, 158, 159, 164, 172, 173, 188, 191, 200, 214, 217, 222, 225, 237, 238, 245, 246, 247, 253, 257, 258, 263, 271, 272, 279, 282, 287, 290, 291, 296, 305, 307, 320, 359, 375, 386, 401, 437, 489, 502, 514, 516, 522, 562, 573, 607], "frequencies_at_zone_boundary_cm-1": {"q = (1/2, 0, 0)": [51, 56, 69, 70, 89, 104, 106, 120, 121, 123, 136, 140, 145, 148, 149, 155, 157, 166, 170, 186, 189, 192, 193, 210, 212, 214, 220, 234, 242, 244, 244, 249, 251, 257, 260, 267, 277, 278, 279, 285, 285, 297, 303, 306, 311, 323, 328, 357, 379, 401, 406, 435, 488, 513, 515, 527, 553, 573, 591, 607], "q = (0, 1/2, 0)": [70, 70, 86, 86, 110, 110, 122, 122, 137, 137, 138, 138, 148, 148, 162, 162, 166, 166, 182, 182, 196, 196, 199, 199, 208, 208, 212, 212, 235, 235, 242, 242, 255, 255, 268, 268, 273, 273, 277, 277, 281, 281, 296, 296, 312, 312, 348, 348, 390, 390, 429, 429, 494, 494, 539, 539, 557, 557, 593, 593], "q = (0, 0, 1/2)": [76, 76, 76, 76, 101, 101, 118, 118, 130, 130, 135, 135, 150, 150, 161, 161, 171, 171, 179, 179, 190, 190, 197, 197, 212, 212, 221, 221, 236, 236, 244, 244, 254, 254, 258, 258, 270, 270, 273, 273, 282, 282, 295, 295, 335, 335, 349, 349, 388, 388, 446, 446, 499, 499, 515, 515, 545, 545, 601, 601], "q = (1/2, 0, 1/2)": [78, 78, 80, 80, 94, 94, 112, 112, 127, 127, 134, 134, 150, 150, 163, 163, 168, 168, 189, 189, 195, 195, 202, 202, 206, 206, 223, 223, 230, 230, 231, 231, 259, 259, 260, 260, 271, 271, 275, 275, 293, 293, 301, 301, 306, 306, 367, 367, 390, 390, 440, 440, 485, 485, 531, 531, 546, 546, 600, 600], "q = (1/2, 1/2, 1/2)": [78, 78, 88, 88, 100, 100, 120, 120, 134, 134, 149, 149, 164, 164, 168, 168, 178, 178, 180, 180, 199, 199, 204, 204, 212, 212, 215, 215, 227, 227, 232, 232, 249, 249, 249, 249, 262, 262, 267, 267, 289, 289, 290, 290, 332, 332, 352, 352, 392, 392, 419, 419, 504, 504, 532, 532, 543, 543, 597, 597], "q = (1/2, 1/2, 0)": [83, 83, 90, 90, 100, 100, 107, 107, 128, 128, 138, 138, 158, 158, 162, 162, 178, 178, 184, 184, 193, 193, 200, 200, 208, 208, 220, 220, 222, 222, 240, 240, 251, 251, 268, 268, 271, 271, 282, 282, 291, 291, 298, 298, 308, 308, 341, 341, 398, 398, 428, 428, 492, 492, 542, 542, 553, 553, 593, 593], "q = (0, 1/2, 1/2)": [87, 87, 94, 94, 107, 107, 122, 122, 143, 143, 157, 157, 159, 159, 166, 166, 177, 177, 177, 177, 189, 189, 190, 190, 210, 210, 221, 221, 227, 227, 229, 229, 251, 251, 260, 260, 264, 264, 273, 273, 287, 287, 296, 296, 326, 326, 350, 350, 392, 392, 420, 420, 512, 512, 515, 515, 550, 550, 598, 598]}, "dispersion_cm-1": {"(ζ, 0, 0)": {"ζ = 0": [0, 0, 0, 93, 105, 106, 107, 108, 118, 128, 133, 141, 142, 143, 154, 158, 159, 164, 172, 178, 188, 191, 200, 214, 222, 225, 230, 237, 238, 245, 246, 247, 253, 257, 258, 263, 271, 276, 279, 282, 287, 290, 296, 305, 307, 320, 335, 360, 375, 401, 407, 437, 489, 514, 516, 522, 553, 573, 590, 607], "ζ = 1/4*": [30, 32, 54, 85, 89, 105, 110, 114, 117, 126, 133, 142, 144, 148, 154, 155, 161, 164, 174, 180, 188, 193, 196, 203, 217, 222, 227, 236, 242, 244, 244, 247, 250, 254, 261, 270, 275, 278, 279, 283, 284, 290, 300, 306, 308, 322, 332, 358, 377, 401, 407, 436, 488, 514, 515, 525, 553, 573, 591, 607], "ζ = 1/2": [51, 56, 69, 70, 89, 104, 106, 120, 121, 123, 136, 140, 145, 148, 149, 155, 157, 166, 170, 186, 189, 192, 193, 210, 212, 214, 220, 234, 242, 244, 244, 249, 251, 257, 260, 267, 277, 278, 279, 285, 285, 297, 303, 306, 311, 323, 328, 357, 379, 401, 406, 435, 488, 513, 515, 527, 553, 573, 591, 607]}, "(0, ζ, 0)": {"ζ = 0": [0, 0, 0, 93, 105, 106, 107, 108, 118, 120, 133, 141, 142, 143, 154, 158, 161, 164, 172, 173, 188, 191, 200, 214, 217, 222, 225, 238, 238, 245, 247, 253, 254, 257, 258, 269, 271, 272, 279, 282, 288, 291, 296, 298, 307, 320, 344, 359, 375, 386, 437, 437, 502, 514, 515, 516, 562, 573, 573, 607], "ζ = 1/4*": [38, 47, 80, 88, 103, 108, 117, 117, 122, 128, 135, 138, 142, 149, 150, 160, 164, 168, 173, 180, 181, 191, 199, 212, 213, 225, 229, 233, 233, 237, 247, 247, 251, 257, 264, 267, 267, 271, 272, 282, 286, 287, 293, 305, 306, 317, 345, 357, 382, 385, 433, 435, 496, 499, 523, 538, 561, 561, 582, 603], "ζ = 1/2": [70, 70, 86, 86, 110, 110, 122, 122, 137, 137, 138, 138, 148, 148, 162, 162, 166, 166, 182, 182, 196, 196, 199, 199, 208, 208, 212, 212, 235, 235, 242, 242, 255, 255, 268, 268, 273, 273, 277, 277, 281, 281, 296, 296, 312, 312, 348, 348, 390, 390, 429, 429, 494, 494, 539, 539, 557, 557, 593, 593]}, "(0, 0, ζ)": {"ζ = 0": [0, 0, 0, 93, 105, 106, 107, 108, 118, 124, 133, 141, 142, 143, 154, 158, 159, 164, 172, 179, 188, 191, 200, 214, 217, 222, 225, 237, 238, 245, 246, 247, 253, 257, 258, 263, 271, 279, 282, 287, 288, 290, 296, 305, 307, 311, 320, 374, 375, 401, 437, 479, 489, 506, 514, 516, 522, 573, 586, 607], "ζ = 1/4*": [40, 44, 72, 92, 100, 105, 107, 122, 126, 127, 134, 138, 139, 152, 153, 158, 159, 166, 174, 179, 187, 189, 198, 205, 216, 221, 226, 231, 232, 245, 248, 248, 253, 258, 260, 264, 266, 270, 276, 279, 283, 285, 296, 298, 315, 326, 336, 366, 378, 400, 434, 468, 494, 503, 515, 515, 529, 563, 593, 606], "ζ = 1/2": [76, 76, 76, 76, 101, 101, 118, 118, 130, 130, 135, 135, 150, 150, 161, 161, 171, 171, 179, 179, 190, 190, 197, 197, 212, 212, 221, 221, 236, 236, 244, 244, 254, 254, 258, 258, 270, 270, 273, 273, 282, 282, 295, 295, 335, 335, 349, 349, 388, 388, 446, 446, 499, 499, 515, 515, 545, 545, 601, 601]}}, "density_of_states": {"bin_width_cm-1": 40, "percent_of_modes": [0, 3, 9, 13, 13, 12, 16, 9, 4, 4, 3, 0, 4, 5, 3, 1]}, "mean_frequency_cm-1": 264, "mean_frequency_by_element_cm-1": {"Na": 202, "Zn": 188, "O": 363}, "debye_temperature_of_the_mean_frequency_K": 506, "widest_gap_cm-1": 0, "zero_point_energy_meV_per_atom": 49.0, "vibrational_free_energy_meV_per_atom": {"50 K": 49, "100 K": 47, "200 K": 35, "298 K": 14, "600 K": -90, "1000 K": -286}, "vibrational_entropy_J_per_K_mol_atoms": {"50 K": 1.5, "100 K": 6.3, "200 K": 16.5, "298 K": 24.5, "600 K": 40.5, "1000 K": 52.9}, "isochoric_heat_capacity_J_per_K_mol_atoms": {"50 K": 3.7, "100 K": 10.7, "200 K": 18.4, "298 K": 21.4, "600 K": 23.9, "1000 K": 24.6}, "isochoric_specific_heat_at_298_K_J_per_g_K": 0.746, "mean_on_site_force_constant_N_per_m": {"Na": 61, "Zn": 186, "O": 144}, "rms_displacement_along_one_axis_at_298_K_Å": {"Na": 0.115, "Zn": 0.091, "O": 0.099}, "rms_displacement_along_one_axis_at_0_K_Å": {"Na": 0.065, "Zn": 0.043, "O": 0.061}, "rms_displacement_by_axis_at_298_K_Å": {"Na": {"a": 0.119, "b": 0.109, "c": 0.114}, "Zn": {"a": 0.09, "b": 0.085, "c": 0.096}, "O": {"a": 0.103, "b": 0.095, "c": 0.098}}}, "structure": {"cell": {"a": 7.701, "b": 5.951, "c": 5.67, "beta": 95.09}, "sites": [["Na", "4e", 0.0271, 0.2422, 0.0082], ["Na", "4e", 0.3256, 0.6472, 0.9333], ["Zn", "4e", 0.3647, 0.108, 0.8566], ["O", "4e", 0.1489, 0.5345, 0.2529], ["O", "4e", 0.4395, 0.1208, 0.2017]], "relaxed_in": "r²SCAN", "starting_structure": "a calculated one from the Materials Project"}, "ground_state": {"method": "r²SCAN", "program": "dft", "energy_above_hull_meV_per_atom": 0, "magnetic_order": "none"}, "notes_on_the_results": {"notes": ["The optical frequencies at Γ are without the shift of the longitudinal modes, which takes none above the highest.", "The zone's boundary is listed only where a wave doubles the cell. The softest mode there has 61% of its kinetic energy on Zn, 24% on Na and 15% on O, and moves the atoms mostly along c.", "The spectrum has no gap wider than 6 cm⁻¹.", "The remaining notes are on the crystal's structure and ground state.", "Learned potentials relaxed some other structures of this formula and put them higher, and DFT didn't calculate them, so one may still be lower."]}, "run_times": {"this_property": ["r²SCAN single point (20 atoms, 96 k-points): 45 s on 4 vCPUs (Intel Xeon).", "r²SCAN single point, 138 runs: from 8 s (20 atoms, 96 k-points) to 53 s (40 atoms, 48 k-points) on 16 vCPUs, summing to 62 min.", "r²SCAN DFPT permittivity and Born charges with their ground state (20 atoms, 60 k-points, further k-points of its own for the field's response): 31 s on 16 vCPUs (AMD EPYC).", "phonopy, phonon spectrum and thermal properties from given force constants (20 atoms): 14 s on 4 vCPUs (Intel Xeon).", "phonopy, phonon density of states from given force constants (20 atoms): 4 s on 4 vCPUs (Intel Xeon).", "phonopy, phonon dispersion from given force constants (20 atoms): 2 s on 4 vCPUs (Intel Xeon).", "Together these used 17 vCPU-hours."]}}